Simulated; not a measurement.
{"formula": "GaSnIrS2", "space_group": "Cm", "property": "Bader charges", "method": {"name": "r²SCAN, with Bader's analysis of the density", "program": "our DFT code", "known_error": "In our tests on over 100 crystals, our DFT code's and VASP's mean charges of an element differed by 0.01 e in the median, and by about 0.3 e at most, in perchlorates, where our DFT code's match a calculation with all the electrons."}, "notes": ["Sites are numbered by element in the order of the structure's list, and are given only where an element's atoms differ by 0.05 e or more.", "A Bader charge is not an oxidation state: in a salt it's usually smaller, and in an alloy it also counts how the atoms share the space.", "Our own script averages the atoms' charges, and gives any maximum of the density on a bond between two like atoms of a non-metal or metalloid to those atoms.", "The values leave out spin–orbit coupling."], "structure": {"cell": {"a": 10.535, "b": 3.922, "c": 5.101, "beta": 108.94}, "sites": [["Ga", "2a", 0, 0, 0], ["Sn", "2a", 0.3421, 0, 0.4406], ["Ir", "2a", 0.7737, 0, 0.6862], ["S", "2a", 0.2074, 0, 0.926], ["S", "2a", 0.5556, 0, 0.3176]], "relaxed_in": "r²SCAN", "starting_structure": "a calculated one from the Alexandria database"}, "values": {"mean_charges_e": {"Ga": 0.95, "Sn": 1.12, "Ir": -0.4, "S": -0.83}, "charges_of_unlike_sites_e": {"S1": -0.8, "S2": -0.87}, "mean_basin_volumes_Å3": {"Ga": 14.4, "Sn": 19.2, "Ir": 21.1, "S": 22.5}}, "ground_state": {"method": "r²SCAN", "program": "our DFT code", "energy_above_hull_meV_per_atom": 76, "magnetic_order": "none"}, "notes_on_the_results": {"notes": ["The remaining notes are on the crystal's structure and ground state.", "At its size, the gap in r²SCAN is typically 20 to 40% too narrow, by our tests, and can be under half the real one."]}, "run_times": {"this_property": ["Our DFT code, r²SCAN single point with Bader charges (5 atoms, 360 k-points): 19 s on 4 vCPUs (AMD EPYC)."]}}